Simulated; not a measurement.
{"formula": "K3Na2InBr6", "space_group": "C2/m", "property": "Bader charges", "method": {"name": "r²SCAN+rVV10, with Bader's analysis of the density", "program": "our DFT code", "known_error": "In our tests on over 100 crystals, our DFT code's and VASP's mean charges of an element differed by 0.01 e in the median, and by about 0.3 e at most, in perchlorates, where our DFT code's match a calculation with all the electrons."}, "notes": ["Sites are numbered by element in the order of the structure's list, and are given only where an element's atoms differ by 0.05 e or more.", "A Bader charge is not an oxidation state: in a salt it's usually smaller, and in an alloy it also counts how the atoms share the space.", "Our own script averages the atoms' charges, and gives any maximum of the density on a bond between two like atoms of a non-metal or metalloid to those atoms.", "The remaining notes are on the crystal's structure and ground state.", "The gap of a halide in r²SCAN+rVV10 is typically 25 to 35% too narrow, by our tests."], "values": {"mean_charges_e": {"K": 0.83, "Na": 0.88, "In": 0.7, "Br": -0.83}, "charges_of_unlike_sites_e": {"Br1": -0.83, "Br2": -0.86, "Br3": -0.79}, "mean_basin_volumes_Å3": {"K": 21.6, "Na": 10.3, "In": 30.6, "Br": 44.6}}, "structure": {"cell": {"a": 19.425, "b": 4.475, "c": 9.029, "beta": 102.24}, "sites": [["K", "2a", 0, 0, 0], ["K", "4i", 0.3385, 0, 0.6634], ["Na", "4i", 0.3285, 0, 0.1573], ["In", "2c", 0, 0, 0.5], ["Br", "4i", 0.1702, 0, 0.6088], ["Br", "4i", 0.1716, 0, 0.0739], ["Br", "4i", 0.4881, 0, 0.2396]], "relaxed_in": "r²SCAN+rVV10", "starting_structure": "a calculated one from the Alexandria database"}, "ground_state": {"method": "r²SCAN+rVV10", "program": "our DFT code", "energy_above_hull_meV_per_atom": 33, "magnetic_order": "none"}, "run_times": {"this_property": ["Our DFT code, r²SCAN+rVV10 single point with Bader charges (12 atoms, 108 k-points): 12 s on 16 vCPUs (Intel Xeon)."]}}